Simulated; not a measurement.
{"formula": "Sc3Zr2Fe2", "space_group": "C2/m", "property": "magnetic ordering temperature, exchange couplings and magnons", "method": {"name": "r²SCAN linear response, with a classical Monte Carlo", "program": "The DFT code and UppASD 6.0.2"}, "notes": ["These values belong to the calculated collinear order, which may well not be the real one, and another order would have others.", "The spins are turned slightly, with all the electrons free to relax, and the energy is mapped on E = −Σ J e·e over pairs of unit vectors, so a positive J favours parallel spins.", "The Curie–Weiss temperature is much rougher than an ordering temperature, and can have the wrong sign where couplings compete.", "A coupling's neighbours are the number of such pairs that an atom of its first site has, on average.", "The remaining notes are on the crystal's structure and ground state.", "r²SCAN puts the magnetic metals Cr, Fe and Co too low in energy beside many of their compounds, so one that has been made can seem unstable, most of all where that element is among its competing phases.", "r²SCAN can give a metal moments that are too large, or that the real one lacks, and can choose the wrong order."], "caution": "Some of these results are doubtful; see the notes after them.", "values": {"neel_temperature_K": 470, "mean_field_temperature_K": 645, "curie_weiss_temperature_K": 155, "model_keeps_the_order": true, "magnon_bandwidth_meV": 249, "fastest_magnon_speed_km_per_s": 68, "slowest_magnon_speed_km_per_s": 18, "mean_spins_by_hirshfeld_partitioning_μB": {"Fe": 1.76}, "chief_couplings": [{"pair": "Fe–Fe", "distance_Å": 3.46, "neighbours": 2, "spins": "parallel", "J_meV": 32.3}, {"pair": "Fe–Fe", "distance_Å": 4.05, "neighbours": 1, "spins": "opposed", "J_meV": 11.1}, {"pair": "Fe–Fe", "distance_Å": 4.5, "neighbours": 2, "spins": "opposed", "J_meV": -15.1}, {"pair": "Fe–Fe", "distance_Å": 4.55, "neighbours": 2, "spins": "opposed", "J_meV": -15.0}, {"pair": "Fe–Fe", "distance_Å": 5.92, "neighbours": 4, "spins": "parallel", "J_meV": 1.8}, {"pair": "Fe–Fe", "distance_Å": 6.84, "neighbours": 1, "spins": "opposed", "J_meV": -5.3}, {"pair": "Fe–Fe", "distance_Å": 6.92, "neighbours": 2, "spins": "parallel", "J_meV": 7.6}]}, "structure": {"cell": {"a": 11.319, "b": 3.461, "c": 7.83, "beta": 113.77}, "sites": [["Sc", "2a", 0, 0, 0], ["Sc", "4i", 0.1195, 0, 0.4374], ["Zr", "4i", 0.3421, 0, 0.1845], ["Fe", "4i", 0.3205, 0, 0.7928]], "relaxed_in": "r²SCAN", "starting_structure": "a calculated one from the Alexandria database"}, "ground_state": {"method": "r²SCAN", "program": "dft", "energy_above_hull_meV_per_atom": 148, "magnetic_order": "antiferromagnetic"}, "notes_on_the_results": {"notes": ["In this calculation it is a metal. The moment on Zr (0.40 μB) counts as induced, and not as a spin. Induced moments are by Hirshfeld's partitioning. The spins of Fe are given the atoms' own moments, by Hirshfeld's partitioning, since the DFT code's figure for the moment that turns with each is much smaller, or of the other sign. The magnons depend on that choice, and are rough.", "All of one atom's couplings add up to: Fe +167 meV. In such a sum each counts as positive where it favours this order. The model fades them out between 12 and 24 Å, and each sum is of the faded ones, though the chief couplings are given whole. In the model, parallel spins lie 63 meV per spin above this order, with the structure held.", "In the model this order is stable against every small turn, so no spiral, canting or other order lies lower.", "The magnons are from linear spin-wave theory without anisotropy. The higher magnons would be broadened by the electrons' spin flips.", "The response is on a k-mesh of 735 points, with a smearing of 0.1 eV.", "A metal's distant couplings converge slowly. In our test on 142 metals of up to 16 atoms, by the force theorem, a k-mesh 1.5 times as fine, with the couplings faded out by 36 Å, changed the mean-field temperature by a median 1%. It changed those stiffnesses and magnon speeds that we would give as values by a median 3%, and one in ten by over 14%, and it reversed the order's stability against small turns in 9 of the metals."]}, "run_times": {"this_property": ["r²SCAN single point (7 atoms, 108 k-points, spin-polarised, light settings): 31 s on 4 vCPUs (Intel Xeon).", "r²SCAN single point with exchange couplings (7 atoms, 735 k-points, spin-polarised): 12 min on 16 vCPUs (Intel Xeon).", "UppASD, classical Heisenberg Monte Carlo temperature scan with the model's ground state and spin waves (2 spins and 845 couplings per cell, supercells of some thousands of spins): 6.4 min on 2 vCPUs (AMD EPYC).", "Together these used 3.4 vCPU-hours."]}}